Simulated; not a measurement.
{"formula": "Cu2CdGeSe4", "space_group": "I-42m", "property": "point defect", "of": {"defect": "In on Cd's site"}, "method": {"name": "r²SCAN supercell at one k-point, searched from several starting structures in PBEsol, corrected for its size, and set against HSE06's band edges", "program": "VASP 6.6.1, with our DFT code for the band edges and the permittivity, and pydefect 0.10.1 for the correction", "known_error": "Twenty donors' levels were 0.15 eV from measured ones on average, but the seven deeper than 0.1 eV were 0.4 off and the worst 1.4; formation energies were 0.5 eV off for Schottky and Frenkel pairs, nearly all in halides, and a like calculation of neutral oxygen vacancies was 0.8 eV off."}, "notes": ["The remaining notes are on the crystal's structure and ground state.", "r²SCAN puts Cu's and Ag's filled d levels too high, so such a compound's gap is typically 0.6 to 1.1 eV too narrow, and can close."], "caution": "Some of these results are doubtful; see the notes after them.", "structure": {"cell": {"a": 5.773, "c": 11.081}, "sites": [["Cu", "4d", 0, 0.5, 0.25], ["Cd", "2a", 0, 0, 0], ["Ge", "2b", 0, 0, 0.5], ["Se", "8i", 0.2307, 0.2307, 0.3648]], "relaxed_in": "r²SCAN", "starting_structure": "a calculated one from the Materials Project"}, "values": {"host_band_gap_eV": 0.85, "stable_charges": [1, 0], "transition_levels": [{"charges": "+1/0", "above_valence_band_eV": 0.84, "below_conduction_band_eV": 0.01, "kind": "shallow donor"}], "formation_energy_with_fermi_level_at_valence_band_top_eV": {"+1": -0.18, "0": 0.66}, "formation_energy_with_fermi_level_in_mid_gap_eV": 0.24, "growth_for_these_energies": {"favours_the_defect": "most", "chemical_potentials_from_elements_at_0_K_eV": {"In": -1.17, "Cd": -1.05}, "in_equilibrium_with": ["solid CdSe from the Materials Project", "solid GeSe₂ from the Materials Project", "solid InGeSe₃ from OQMD"]}}, "ground_state": {"method": "r²SCAN", "program": "our DFT code", "energy_above_hull_meV_per_atom": 3, "magnetic_order": "none"}, "notes_on_the_results": {"notes": ["Charges from +1 to −1 were calculated, in a supercell of 48 atoms whose images lie 10.7 Å apart. There, at one mean-value k-point, away from Γ, VASP relaxed ten defect structures with PBEsol, and then, with r²SCAN, the best at each charge that the defect held. A relaxation stops, often at its first step in the second functional, once it is predicted to gain under 4 meV more in the first or 8 meV in the second, and that gain is counted. One that runs out of steps may have up to 50 meV left. The size correction (after Kumagai and Oba) uses a static permittivity of 13.2 to 13.5 by axis, from our DFT code's perturbation theory with r²SCAN. That functional gives this crystal a direct gap of only 0.16 eV, so the permittivity is a rough one, from a coarse k-mesh that avoids the points of high symmetry.", "Aligned by the mean electrostatic potential, HSE06's valence-band top lies 0.52 eV below r²SCAN's, and its conduction-band bottom 0.16 eV above r²SCAN's, whose gap is 0.16 eV with the supercell's settings. Unless it is said below, a deep level stays put while those edges move, so its depth changes by that edge's shift.", "The level (+1/0) is shallow: no deeper state of its electron was found by a search that began in PBEsol, and a hydrogen-like model with a calculated band mass of 0.082 free-electron masses binds it by under 0.01 eV.", "At a charge of +1, it has 4 Se at 2.62 Å, where Cd had 4 Se at 2.66 Å.", "These energies put the crystal 3 meV per atom above its competing phases of other formulas, which is within the functional's error, so it is taken as level with them, which narrows the chemical potentials' range or fixes them.", "At a charge of −1 the extra electrons spread widely from each of the search's usual starting structures that settled in PBEsol, whose conduction band lies too low. So three distorted starting structures were relaxed again at a k-point where that band lies 0.20 eV higher. The lowest structure that kept those electrons localised was relaxed in r²SCAN at the usual k-point, and kept them there too.", "With the Fermi level at the valence-band top, the formation energy is 2.67 eV at a charge of −1. By these runs that charge is never stable, and in a larger cell the defect may not keep it.", "With the Fermi level less than 0.18 eV above the valence-band top its energy is below zero, so it would form until it had pushed the Fermi level back.", "With so narrow a gap in r²SCAN the bands are far from parabolic, so the band mass is rough, and so is a shallow level's depth. Only the nearest neighbours are listed, so longer bonds may be left out.", "The remaining notes are on the crystal's structure and ground state.", "An estimate puts this formula's other structure higher. It rests on a stored DFT result in our DFT code's r²SCAN+rVV10, shifted by a fit to the scale of our DFT code's r²SCAN. Only the shift depends on a structure that a learned potential relaxed."]}, "run_times": {"this_property": ["Our DFT code, r²SCAN single point (8 atoms, 75 k-points): 8 s on 4 vCPUs (AMD EPYC).", "Our DFT code, HSE06 single point with band energies, 2 runs (8 atoms, 75 k-points): 41 s (bands at 1 k-point) and 57 s (bands at 3 k-points) on 16 vCPUs (AMD EPYC).", "Our DFT code, HSE06 single point (8 atoms, 75 k-points): 34 s on 16 vCPUs (AMD EPYC).", "Our DFT code, r²SCAN single point with band energies (8 atoms, 5×5×5 k-mesh, bands at 4 k-points): 15 s on 4 vCPUs (AMD EPYC).", "Our DFT code, r²SCAN DFPT permittivity and Born charges with their ground state (8 atoms, 75 k-points): 18 min on 4 vCPUs (AMD EPYC).", "Our DFT code, r²SCAN DFPT Γ-point phonons with their ground state (8 atoms, 75 k-points): 13 min on 16 vCPUs (AMD EPYC).", "pydefect, finite-size charge corrections, 10 runs: 2 to 3 s each on 4 vCPUs, summing to 24 s.", "Its runs, timed or not, include those on the perfect crystal, and any on an element, but not those behind its hull of competing phases."]}}